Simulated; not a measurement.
{"formula": "V6GaAl", "space_group": "Pm-3", "property": "electric field gradients and quadrupole couplings", "method": {"name": "r²SCAN", "program": "dft", "known_error": "In our tests on 74 crystals, none a known magnet or with a U, 83 quadrupole couplings lay typically 10% from the measured ones, but small ones can be far off, and in four salts with nearly degenerate d orbitals Fe's Mössbauer splittings were mostly 1.6 to 3 times too large."}, "notes": ["The gradients are for atoms at rest. Vzz is the tensor's principal value of largest size. A coupling is the size of eQVzz/h, for the isotope's tabulated quadrupole moment Q (Stone, IAEA, INDC(NDS)-0833, 2021).", "The gradients are those of the magnetic state, whose order, uneven filling of the orbitals or slight distortion can give a site a gradient or an asymmetry that the structure's symmetry forbids. Where it makes a site's atoms differ, the largest is given. An NQR line leaves out the hyperfine field of that order, which would split it.", "The remaining notes are on the crystal's structure and ground state.", "r²SCAN can give a metal moments that are too large, or that the real one lacks, and can choose the wrong order."], "caution": "Some of these results are doubtful; see the notes after them.", "structure": {"cell": {"a": 4.827}, "sites": [["V", "6f", 0.2502, 0, 0.5], ["Ga", "1a", 0, 0, 0], ["Al", "1b", 0.5, 0.5, 0.5]], "relaxed_in": "r²SCAN", "starting_structure": "a calculated one from the Materials Project"}, "values": {"sites": {"V": {"Vzz_1e21_V_per_m2": -1.82, "asymmetry": 0.68, "Vzz_axis": "at 78° to its shortest bond (to V)", "isotope": "51V", "quadrupole_coupling_size_MHz": 2.29, "highest_NQR_line_MHz": 0.467}, "Ga": {"Vzz_1e21_V_per_m2": 0.76, "asymmetry": 0.0, "isotope": "69Ga", "quadrupole_coupling_size_MHz": 3.15, "highest_NQR_line_MHz": 1.58}, "Al": {"Vzz_1e21_V_per_m2": 0.46, "asymmetry": 0.0, "isotope": "27Al", "quadrupole_coupling_size_MHz": 1.62, "highest_NQR_line_MHz": 0.487}}}, "ground_state": {"method": "r²SCAN", "program": "dft", "energy_above_hull_meV_per_atom": 62, "magnetic_order": "antiferromagnetic"}, "notes_on_the_results": {"notes": ["By Löwdin's projections, V's d orbitals hold 3.97 electrons, and dxy + dx²−y² − (dxz + dyz)/2 − dz² is +0.04, with z along the axis of Vzz. These counts move charge from anions to cations, so they compare only between sites with like neighbours, and to about 0.03 electron. A positive imbalance makes Vzz more positive, but uneven p orbitals, which aren't counted, often outweigh it.", "At Ga and Al, a coarser mesh of k-points may change the gradient by up to a quarter, or by 0.04 × 10²¹ V/m² where it is small.", "The remaining notes are on the crystal's structure and ground state.", "In its magnetic order, a distortion strains the crystal by up to 0.9% and shifts atoms by up to 0.06 Å, which is averaged out in the structure that is given."]}, "run_times": {"this_property": ["r²SCAN single point with electric field gradients, 2 runs (8 atoms, spin-polarised): 1.7 min (2,000 k-points) and 3.1 min (3,456 k-points) on 16 vCPUs (AMD EPYC).", "r²SCAN single point (8 atoms, 864 k-points, spin-polarised): 58 s on 16 vCPUs (AMD EPYC).", "Together these used 91 vCPU-minutes."]}}